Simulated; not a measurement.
{"series": "Al(CH3CH(CH2)CH3)Br2* → AlBr2* + CH3CH(CH2)CH3* (CH3CH(CH2)CH3 is isobutyl, C4H9), on the clean faces of conductors", "what_changes": "the face", "about": "These values are gathered from the members' own records, and the series may have further members that aren't given here. A pair of members is compared in the methods that have both. The methods disagree on it if two put it in opposite orders, each by more than any stated margin, and it's otherwise too close to tell if one is within that margin. Signs are counted likewise. A percentage is null where the mean size is within the margin. Agreement between methods doesn't show that they're right.", "quantities": [{"quantity": "the reaction's energy, in eV", "methods_and_checks": ["Plane-wave PAW DFT. rev-vdW-DF2 made the structures and vibrations, from starts that learned potentials proposed, and r²SCAN+rVV10, optB88-vdW and RPBE are single points on those structures. optB88-vdW is close kin to rev-vdW-DF2, so their agreement shows little, and RPBE has no dispersion, so it binds large fragments too weakly. A star marks what is adsorbed. Each fragment is alone in its cell on a clean face, where a film that grows is crowded and rough. Energies are electronic, with no zero-point energy unless they say so. Against 9 binding energies of H, O and small molecules on Ru, Rh and Ir, derived from measurements, the mean absolute error was 0.33 eV (29% of the mean size) in rev-vdW-DF2, 0.49 (43%) in r²SCAN+rVV10, 0.33 (29%) in optB88-vdW and 0.29 (25%) in RPBE. In rev-vdW-DF2, all of them were too strong. RPBE's error is mostly that of NH₃ and two alkanes, which it binds too weakly or not at all. In rev-vdW-DF2, 7 differences between them of over 0.2 eV (0.61 on average) were 25% off, and 100% had the right sign. So rev-vdW-DF2 missed our pass mark (0.2 eV and 25%, with differences under 50% off and 85% right in sign). Trends between faces are barely tested. No measured case had a halogen, a precursor or a large ligand, or was on Mo or a compound. In all 26 whole reactions that were checked against tabulated enthalpies (of metal halides, carbonyls and RuO₄), all four methods put the way from the gaseous precursor to the film too far uphill, by a mean 1.6 to 1.9 eV a molecule (47% to 57% of the mean size). Their spread doesn't show this error, and how it's shared among the steps is unknown."], "members": [{"member": "Al₃Sc(111)", "rev-vdW-DF2": 0.39, "r²SCAN+rVV10": 0.32, "optB88-vdW": 0.45, "RPBE": 0.32}, {"member": "Al₃Ta(110)", "rev-vdW-DF2": 0.54, "r²SCAN+rVV10": 0.62, "optB88-vdW": 0.56, "RPBE": 0.32}, {"member": "Al₃Ti(110)", "rev-vdW-DF2": 0.28, "r²SCAN+rVV10": 0.33, "optB88-vdW": 0.31, "RPBE": 0.09}, {"member": "D0₂₃-ZrAl₃(110)", "rev-vdW-DF2": 0.24, "r²SCAN+rVV10": 0.29, "optB88-vdW": 0.27, "RPBE": 0.05}, {"member": "γ-TiAl(110)", "rev-vdW-DF2": 0.27, "r²SCAN+rVV10": 0.31, "optB88-vdW": 0.29, "RPBE": 0.06}], "agreement": {"margin": 0.05, "all methods but RPBE": {"on_each_member's_sign": {"agree": 5, "disagree": 0}, "on_each_pair's_order": {"agree": 4, "disagree": 0, "too_close_to_tell": 6}}, "all methods": {"on_each_member's_sign": {"agree": 4, "disagree": 0, "too_close_to_tell": 1}, "on_each_pair's_order": {"agree": 3, "disagree": 0, "too_close_to_tell": 7}}, "r²SCAN+rVV10 against rev-vdW-DF2": {"on_each_member's_sign": {"agree": 5, "disagree": 0}, "on_each_pair's_order": {"agree": 4, "disagree": 0, "too_close_to_tell": 6}, "mean_difference": 0.03, "mean_absolute_difference_as_percent_of_the_mean_size": 16.9, "mean_absolute_difference_in_changes_between_members_as_percent_of_their_mean_size": 43.1}, "optB88-vdW against rev-vdW-DF2": {"on_each_member's_sign": {"agree": 5, "disagree": 0}, "on_each_pair's_order": {"agree": 7, "disagree": 0, "too_close_to_tell": 3}, "mean_difference": 0.032, "mean_absolute_difference_as_percent_of_the_mean_size": 9.3, "mean_absolute_difference_in_changes_between_members_as_percent_of_their_mean_size": 12.5}, "RPBE against rev-vdW-DF2": {"on_each_member's_sign": {"agree": 4, "disagree": 0, "too_close_to_tell": 1}, "on_each_pair's_order": {"agree": 6, "disagree": 0, "too_close_to_tell": 4}, "mean_difference": -0.176, "mean_absolute_difference_as_percent_of_the_mean_size": 51.2, "mean_absolute_difference_in_changes_between_members_as_percent_of_their_mean_size": 44.4}}}, {"quantity": "the barrier, as the rise from the reactants to the highest of them, the top and the products, in eV", "methods_and_checks": ["Plane-wave PAW DFT. rev-vdW-DF2 made the structures and vibrations, from starts that learned potentials proposed, and r²SCAN+rVV10, optB88-vdW and RPBE are single points on those structures. optB88-vdW is close kin to rev-vdW-DF2, so their agreement shows little, and RPBE has no dispersion, so it binds large fragments too weakly. A star marks what is adsorbed. Each fragment is alone in its cell on a clean face, where a film that grows is crowded and rough. Energies are electronic, with no zero-point energy unless they say so. Against 15 barriers of small molecules on Ru, Rh, Ir and NiAl, derived from measurements (three are those of functionals that match molecular beams, one of them RPBE), the mean absolute error was 0.41 eV (46% of the mean size) in rev-vdW-DF2, 0.50 (55%) in r²SCAN+rVV10, 0.35 (39%) in optB88-vdW and 0.16 (18%) in RPBE. On average rev-vdW-DF2 put the 7 from the gas 0.56 eV (77%) too low, the 5 splittings on the surface 0.29 eV (31%) too low and the 3 recombinations 0.28 eV (22%) too high. In rev-vdW-DF2, 29 differences between them of over 0.2 eV (0.87 on average) were 58% off, and 86% had the right sign. So rev-vdW-DF2 missed our pass mark (0.2 eV and 25%, with differences under 50% off and 85% right in sign). RPBE met it. Trends between faces are barely tested. No measured case had a halogen, a precursor or a large ligand, or was on Mo or a silicide. In all 26 whole reactions that were checked against tabulated enthalpies (of metal halides, carbonyls and RuO₄), all four methods put the way from the gaseous precursor to the film too far uphill, by a mean 1.6 to 1.9 eV a molecule (47% to 57% of the mean size). Their spread doesn't show this error, and how it's shared among the steps is unknown."], "members": [{"member": "Al₃Sc(111)", "rev-vdW-DF2": 1.06, "r²SCAN+rVV10": 1.06, "optB88-vdW": 1.08, "RPBE": 1.05}, {"member": "Al₃Ta(110)", "rev-vdW-DF2": 0.54, "r²SCAN+rVV10": 0.62, "optB88-vdW": 0.56, "RPBE": 0.5}, {"member": "Al₃Ti(110)", "rev-vdW-DF2": 0.43, "r²SCAN+rVV10": 0.4, "optB88-vdW": 0.47, "RPBE": 0.48}, {"member": "D0₂₃-ZrAl₃(110)", "rev-vdW-DF2": 0.42, "r²SCAN+rVV10": 0.38, "optB88-vdW": 0.46, "RPBE": 0.44}, {"member": "γ-TiAl(110)", "note": "On a rigid slab the saddle has no imaginary mode, so its lowest one is left out of the rates.", "rev-vdW-DF2": 0.34, "r²SCAN+rVV10": 0.32, "optB88-vdW": 0.36, "RPBE": 0.36}], "agreement": {"margin": 0.05, "all methods but RPBE": {"on_each_member's_sign": {"agree": 5, "disagree": 0}, "on_each_pair's_order": {"agree": 9, "disagree": 0, "too_close_to_tell": 1}}, "all methods": {"on_each_member's_sign": {"agree": 5, "disagree": 0}, "on_each_pair's_order": {"agree": 8, "disagree": 0, "too_close_to_tell": 2}}, "r²SCAN+rVV10 against rev-vdW-DF2": {"on_each_member's_sign": {"agree": 5, "disagree": 0}, "on_each_pair's_order": {"agree": 9, "disagree": 0, "too_close_to_tell": 1}, "mean_difference": -0.002, "mean_absolute_difference_as_percent_of_the_mean_size": 6.1, "mean_absolute_difference_in_changes_between_members_as_percent_of_their_mean_size": 17.3}, "optB88-vdW against rev-vdW-DF2": {"on_each_member's_sign": {"agree": 5, "disagree": 0}, "on_each_pair's_order": {"agree": 9, "disagree": 0, "too_close_to_tell": 1}, "mean_difference": 0.028, "mean_absolute_difference_as_percent_of_the_mean_size": 5.0, "mean_absolute_difference_in_changes_between_members_as_percent_of_their_mean_size": 3.8}, "RPBE against rev-vdW-DF2": {"on_each_member's_sign": {"agree": 5, "disagree": 0}, "on_each_pair's_order": {"agree": 8, "disagree": 0, "too_close_to_tell": 2}, "mean_difference": 0.008, "mean_absolute_difference_as_percent_of_the_mean_size": 5.0, "mean_absolute_difference_in_changes_between_members_as_percent_of_their_mean_size": 13.5}}}]}